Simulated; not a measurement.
{"formula": "K2EuGeSe5", "space_group": "P2_1/c", "property": "relaxed structure and formation energy", "method": {"name": "r²SCAN+rVV10", "program": "dft"}, "notes": ["The hull is built from a list of measured and predicted phases of these elements, in the same method. Most of those were relaxed by a learned potential and then loosely by DFT, which in a few left the potential's cell as it was.", "A label such as K1 counts that element's sites, in the structure's order.", "Our list of phases has no other structure of this formula, so none was compared.", "r²SCAN can make the volume of a compound of divalent Eu 5% too small.", "r²SCAN+rVV10 can choose the wrong magnetic order, or give one to a crystal that really has none."], "caution": "Some of these results are doubtful; see the notes after them.", "values": {"formation_energy_eV_per_atom": -1.207, "energy_above_hull_meV_per_atom": 17, "cohesive_energy_eV_per_atom": 3.63, "band_gap_eV": 0.28, "gap_is_direct": true, "least_direct_gap_eV": 0.28, "density_g_per_cm3": 4.53, "volume_Å3_per_atom": 28.39, "magnetic_order": "ferromagnetic", "kind_of_order_is_decided_in_this_method": false, "net_moment_μB_per_formula_unit": 7.0, "dimensions_of_bonding": 3, "is_polar": false, "nearest_neighbours_Å": {"Ge–Se": 2.34, "Se–Se": 2.54, "Eu–Se": 3.06, "K–Se": 3.14}, "neighbours": {"K1": "6 Se at 3.25 to 3.64 Å [2 more Se at 4.21 to 4.24 Å]", "K2": "7 Se at 3.14 to 3.42 Å", "Eu": "9 Se at 3.06 to 3.39 Å", "Ge": "4 Se at 2.34 to 2.40 Å [GeSe₄ tetrahedron, angles 101 to 117°]", "Se1": "1 Ge at 2.35 Å and 6 K at 3.25 to 3.64 Å", "Se2": "1 Ge at 2.40 Å, 1 Se at 2.54 Å (Ge–Se–Se 103°), 3 K (1 at 3.32, 1 at 3.42 and 1 at 3.52 Å) and 1 Eu at 3.34 Å", "Se3": "1 Ge at 2.34 Å, 2 Eu at 3.09 and 3.29 Å and 2 K at 3.22 and 3.25 Å", "Se4": "1 Ge at 2.38 Å, 1 Se at 2.85 Å (Ge–Se–Se 96°), 3 Eu (1 at 3.20, 1 at 3.23 and 1 at 3.39 Å) and 1 K at 3.37 Å", "Se5": "2 Se at 2.54 and 2.85 Å, 3 Eu (1 at 3.06, 1 at 3.07 and 1 at 3.12 Å) and 1 K at 3.14 Å"}, "shortest_distances_of_other_pairs_Å": {"K–Ge": 3.67, "K–K": 3.85}, "lowest_mixture_of_other_formulas": [{"formula": "K2GeSe4", "space_group": "P2_1/c", "share_of_atoms": 0.486, "formation_energy_eV_per_atom": -0.884, "structure_is_from": "the Materials Project"}, {"formula": "KEu3Se4", "space_group": "P6_3/mmc", "share_of_atoms": 0.222, "formation_energy_eV_per_atom": -2.129, "structure_is_by_analogy": true}, {"formula": "K4Ge3Se8", "space_group": "Ccce", "share_of_atoms": 0.208, "formation_energy_eV_per_atom": -0.884, "structure_is_by_analogy": true}, {"formula": "EuSe2", "space_group": "P2_1", "share_of_atoms": 0.083, "formation_energy_eV_per_atom": -1.651, "structure_is_by_analogy": true}], "energy_above_that_mixture_meV_per_atom": 17}, "measured": ["Measured at 167 K: a = 11.806 Å, b = 9.963 Å, c = 8.946 Å and β = 91.19° (Evenson and Dorhout, Inorganic Chemistry, 2001; COD 4319633). The relaxed volume is 2.9% smaller. In the measured cell, the relaxed fractional coordinates put every atom within 0.23 Å of its measured place. One Se atom's nearest Se in the measured crystal lies at 2.44 Å, and in the relaxed one those two lie 2.54 Å apart. Either the calculation or the measurement may be at fault, since published coordinates are often much less sure than the cell.", "Measured: band gap 1.84 eV (monoclinic).", "Measured: density 4.404 g/cm³ (monoclinic, 167 K, calculated from X-ray cell).", "Measured: density 4.404 g/cm³ (monoclinic, 167 K, X-ray density).", "Measured: volume 29.22 Å³/atom (167 K, diffraction)."], "structure": {"cell": {"a": 11.747, "b": 9.885, "c": 8.801, "beta": 90.51}, "sites": [["K", "4e", 0.0417, 0.2042, 0.0223], ["K", "4e", 0.1985, 0.5496, 0.8705], ["Eu", "4e", 0.4844, 0.2283, 0.1029], ["Ge", "4e", 0.2525, 0.0175, 0.7985], ["Se", "4e", 0.0687, 0.5123, 0.1979], ["Se", "4e", 0.2531, 0.6425, 0.5037], ["Se", "4e", 0.2894, 0.2425, 0.8662], ["Se", "4e", 0.4066, 0.537, 0.1355], ["Se", "4e", 0.4181, 0.5649, 0.67]], "relaxed_in": "r²SCAN+rVV10", "before_relaxation": {"source": "a measured one from the Crystallography Open Database", "space_group": "P2_1/c", "cell": {"a": 11.806, "b": 9.963, "c": 8.946, "beta": 91.19}, "sites": [["K", "4e", 0.0559, 0.1995, 0.0395], ["K", "4e", 0.1978, 0.5559, 0.8743], ["Eu", "4e", 0.4837, 0.2306, 0.1053], ["Ge", "4e", 0.253, 0.0207, 0.7908], ["Se", "4e", 0.0697, 0.5143, 0.1945], ["Se", "4e", 0.2468, 0.6306, 0.5004], ["Se", "4e", 0.2878, 0.2446, 0.8572], ["Se", "4e", 0.4037, 0.5381, 0.1352], ["Se", "4e", 0.4079, 0.566, 0.6589]]}}, "notes_on_the_results": {"notes": ["DFT reaches this structure both by itself and after a learned potential has taken the relaxation's first steps. No distortion of lower symmetry was looked for, except any that an order of spins or orbitals brings, so the crystal may be unstable against one.", "The lowest orders that were compared lie within 1 meV per magnetic atom of each other, so in this method the crystal would order only below about 10 K, if at all, unless other pairs of spins couple more strongly.", "Through its 9 Se, Eu shares faces with 2 Eu, edges with 4 Eu and 2 Ge, and corners with 2 Ge. Through its 4 Se, Ge shares edges with 2 Eu, and corners with 2 Eu. That count leaves out K.", "The formation energy is relative to bcc K, distorted bcc Eu (antiferromagnetic in r²SCAN+rVV10), diamond Ge and trigonal Se.", "The relaxed crystal is itself among the listed phases, one from the Materials Project, and the Materials Project or the COD lists a sample in its space group.", "The magnetic order is undecided, since the lowest states are too close to rank with confidence.", "The band gap is direct, at a point near k = (0.18, 0, 0.29). Both edges of the gap belong to the majority spin. The valence bands are as high at a point near k = (0.5, 0.3, 0), to within 0.01 eV. r²SCAN puts europium's filled 4f states too high, so the real gap may be much wider than r²SCAN's. Here k is in the reciprocal axes of the conventional cell."], "on_the_method": {"known_error": "On compounds with a large volume per atom in our tests, it missed measured formation enthalpies by 0.06 eV per atom and volumes by 1.7% on average. Its competing phases and elements may have used any of our builds. Put on one zero, their energies agreed within 0.13 meV per atom in nine of ten, but about one magnetic run in fifty ended in another state."}}, "run_times": {"relaxation_and_ground_state": ["The learned potential PET-OMat, first guess at the structure, which DFT may not use (36 atoms): 11 s on 4 vCPUs (Intel Xeon).", "r²SCAN+rVV10 single point, 5 runs (36 atoms, spin-polarised): from 20 s (12 k-points) to 3.1 min (64 k-points) on 16 vCPUs, summing to 6.1 min.", "r²SCAN+rVV10 relaxation, 2 runs (36 atoms, spin-polarised): 77 s (12 k-points, 9 steps) and 8.2 min (24 k-points, 10 steps) on 16 vCPUs.", "r²SCAN+rVV10 single point, 18 runs (spin-polarised): from 26 s (36 atoms, 24 k-points, light settings) to 1.9 min (36 atoms, 54 k-points) on 16 vCPUs (AMD EPYC), summing to 16 min.", "r²SCAN+rVV10 single point with band energies, 2 runs (36 atoms, 54 k-points, spin-polarised): 1.8 min (bands at 31 k-points) and 3.0 min (bands at 73 k-points) on 16 vCPUs (AMD EPYC).", "Together these used 9.6 vCPU-hours."]}}